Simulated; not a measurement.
{"formula": "Hf2ZnN", "space_group": "Cmcm", "property": "Bader charges", "method": {"name": "r²SCAN, with Bader's analysis of the density", "program": "our DFT code", "known_error": "In our tests on over 100 crystals, our DFT code's and VASP's mean charges of an element differed by 0.01 e in the median, and by about 0.3 e at most, in perchlorates, where our DFT code's match a calculation with all the electrons."}, "notes": ["A Bader charge is not an oxidation state: in a salt it's usually smaller, and in an alloy it also counts how the atoms share the space.", "Our own script averages the atoms' charges, and gives any maximum of the density on a bond between two like atoms of a non-metal or metalloid to those atoms.", "Electrons between the atoms, as in an electride, count as an atom's unless the density has a maximum there.", "The values leave out spin–orbit coupling."], "structure": {"cell": {"a": 3.227, "b": 16.951, "c": 4.376}, "sites": [["Hf", "4c", 0, 0.1068, 0.25], ["Hf", "4c", 0, 0.2915, 0.25], ["Zn", "4c", 0, 0.4611, 0.25], ["N", "4c", 0, 0.6984, 0.25]], "relaxed_in": "r²SCAN", "starting_structure": "a calculated one from the Alexandria database"}, "values": {"mean_charges_e": {"Hf": 1.47, "Zn": -0.94, "N": -2.0}, "mean_basin_volumes_Å3": {"Hf": 14.5, "Zn": 19.2, "N": 11.5}}, "ground_state": {"method": "r²SCAN", "program": "our DFT code", "energy_above_hull_meV_per_atom": 41, "magnetic_order": "none"}, "run_times": {"this_property": ["Our DFT code, r²SCAN single point with Bader charges (8 atoms, 825 k-points): 31 s on 4 vCPUs (AMD EPYC)."]}}